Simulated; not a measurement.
{"formula": "Li3Dy2ErSe6", "space_group": "C2/m", "property": "relaxed structure and formation energy", "method": {"name": "r²SCAN", "program": "our DFT code", "known_error": "On compounds of trivalent lanthanides with 4f in the core in our tests, it missed measured volumes by 1.5% and five formation enthalpies by 0.1 eV per atom on average. Its competing phases and elements may have used any of our builds. Put on one zero, their energies agreed within 0.13 meV per atom in nine of ten, but about one magnetic run in fifty ended in another state."}, "notes": ["A learned potential took the relaxation's first steps, and DFT finished it. No distortion of lower symmetry was looked for, except any that an order of spins or orbitals brings, so the crystal may be unstable against one.", "The hull is built from a list of measured and predicted phases of these elements, in the same method. Most of those were relaxed by a learned potential and then loosely by DFT, which in a few left the potential's cell as it was.", "A label such as Li1 counts that element's sites, in the structure's order.", "The formation energy is relative to bcc Li, hcp Dy (taken without spin, though weak 5d moments would lower that metal by about 20 meV per atom in r²SCAN with 4f frozen), hcp Er (taken without spin, though weak 5d moments would lower that metal by about 20 meV per atom in r²SCAN with 4f frozen) and trigonal Se.", "Our list of phases has no other structure of this formula, so none was compared.", "Dy and Er are calculated as trivalent, with their 4f electrons held in the core, so those moments and levels are left out. Their PAW files are pslibrary's, regenerated with an added f projector that was set by agreement with VASP.", "Holding 4f in the core leaves false steps in formation energy from one lanthanide to the next. The energy above the hull mostly cancels these steps. A frozen 4f shell overstates the lanthanides' contraction. In our r²SCAN tests against measured cells, insulators' volumes were typically 2% too large with Pr or Nd and 1 to 2% too small with Dy to Tm, against 0.5% too large with Y, La or Lu.", "The gap in r²SCAN is typically 20 to 30% too narrow, by our tests."], "values": {"formation_energy_eV_per_atom": -1.963, "energy_above_hull_meV_per_atom": 0, "band_gap_eV": 1.98, "gap_is_direct": false, "least_direct_gap_eV": 2.54, "density_g_per_cm3": 5.95, "volume_Å3_per_atom": 22.93, "magnetic_order_without_4f_moments": "none", "dimensions_of_bonding": 3, "is_polar": false, "nearest_neighbours_Å": {"Er–Se": 2.83, "Li–Se": 2.83, "Dy–Se": 2.85}, "neighbours": {"Li1": "6 Se (4 at 2.83 and 2 at 2.85 Å) [LiSe₆ octahedron]", "Li2": "6 Se (4 at 2.83 and 2 at 2.86 Å) [LiSe₆ octahedron]", "Dy": "6 Se at 2.85 Å [DySe₆ octahedron]", "Er": "6 Se at 2.83 Å [ErSe₆ octahedron]", "Se1": "3 Li (2 at 2.83 and 1 at 2.85 Å), 1 Er at 2.83 Å and 2 Dy at 2.85 Å", "Se2": "1 Er at 2.83 Å, 3 Li (2 at 2.83 and 1 at 2.86 Å) and 2 Dy at 2.85 Å"}, "shortest_distances_of_other_pairs_Å": {"Li–Er": 3.99, "Li–Dy": 3.99}, "lowest_mixture_of_other_formulas": [{"formula": "LiDySe2", "space_group": "R-3m", "share_of_atoms": 0.667, "formation_energy_eV_per_atom": -1.963, "structure_is_from": "the Materials Project"}, {"formula": "LiErSe2", "space_group": "R-3m", "share_of_atoms": 0.333, "formation_energy_eV_per_atom": -1.961, "structure_is_from": "the Materials Project"}], "energy_above_that_mixture_meV_per_atom": 0}, "structure": {"cell": {"a": 7.001, "b": 12.125, "c": 6.891, "beta": 109.79}, "sites": [["Li", "2a", 0, 0, 0], ["Li", "4g", 0, 0.3342, 0], ["Dy", "4h", 0, 0.1668, 0.5], ["Er", "2d", 0, 0.5, 0.5], ["Se", "4i", 0.2523, 0, 0.7504], ["Se", "8j", 0.2492, 0.3344, 0.7508]], "relaxed_in": "r²SCAN", "before_relaxation": {"source": "a calculated one from the Alexandria database", "space_group": "C2/m", "cell": {"a": 7.028, "b": 12.173, "c": 6.907, "beta": 109.83}, "sites": [["Li", "2a", 0, 0, 0], ["Li", "4g", 0, 0.3333, 0], ["Dy", "4h", 0, 0.1666, 0.5], ["Er", "2d", 0, 0.5, 0.5], ["Se", "4i", 0.2528, 0, 0.7523], ["Se", "8j", 0.2498, 0.3343, 0.7527]]}}, "notes_on_the_results": {"notes": ["Through its 6 Se, each Li shares edges with 6 Li, 4 Dy and 2 Er, and corners with 4 Dy and 2 Er. Through its 6 Se, Dy shares edges with 6 Li, 3 Dy and 3 Er, and corners with 6 Li. Through its 6 Se, Er shares edges with 6 Li and 6 Dy, and corners with 6 Li.", "No moments survive from a start with parallel spins.", "The band gap is indirect, from a point near k = (0.12, 0.15, −0.03) to the zone-boundary point k = (0, 1, 0). The least direct gap lies at a point near k = (0.01, 0.75, 0). Here k is in the reciprocal axes of the conventional cell."]}, "run_times": {"relaxation_and_ground_state": ["The learned potential PET-OMat, first guess at the structure, which DFT may not use (12 atoms): 11 s on 4 vCPUs (Intel Xeon).", "Our DFT code, r²SCAN single point, 2 runs (12 atoms): 45 s (135 k-points) and 52 s (36 k-points, spin-polarised) on 4 vCPUs (Intel Xeon).", "Our DFT code, r²SCAN relaxation (12 atoms, 36 k-points, 5 steps): 24 s on 4 vCPUs (Intel Xeon).", "Our DFT code, r²SCAN single point with band energies (12 atoms, 36 k-points, bands at 65 k-points): 9 s on 16 vCPUs (Intel Xeon).", "Our DFT code, r²SCAN single point with band energies, 3 runs (12 atoms, 36 k-points): from 24 s (bands at 15 k-points) to 31 s (bands at 32 k-points) on 4 vCPUs (Intel Xeon), summing to 82 s.", "Together these used 17 vCPU-minutes."]}}